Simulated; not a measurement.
{"formula": "NbNiAuZn", "space_group": "P4mm", "property": "electric field gradients and quadrupole couplings", "method": {"name": "r²SCAN", "program": "our DFT code", "known_error": "These runs use's own PAW data, which differ from the ground state's."}, "notes": ["The gradients are for atoms at rest. Vzz is the tensor's principal value of largest size. A coupling is the size of eQVzz/h, for the isotope's tabulated quadrupole moment Q (Stone, IAEA, INDC(NDS)-0833, 2021).", "Spin–orbit coupling is left out, which can move the gradients at and beside Au. In our tests it moved some heavy elements' by next to nothing, and Bi's in Bi₂Se₃ by over half."], "caution": "Some of these results are doubtful; see the notes after them.", "structure": {"cell": {"a": 2.846, "c": 7.226}, "sites": [["Nb", "1a", 0, 0, 0], ["Ni", "1b", 0.5, 0.5, 0.2399], ["Au", "1b", 0.5, 0.5, 0.7026], ["Zn", "1a", 0, 0, 0.4387]], "relaxed_in": "r²SCAN", "starting_structure": "a calculated one from the Alexandria database"}, "values": {"sites": {"Nb": {"Vzz_1e21_V_per_m2": 0.06, "asymmetry": 0.0, "isotope": "93Nb", "quadrupole_coupling_size_MHz": 0.46, "highest_NQR_line_MHz": 0.077}, "Ni": {"Vzz_1e21_V_per_m2": 0.4, "asymmetry": 0.0, "isotope": "61Ni", "quadrupole_coupling_size_MHz": 1.55, "highest_NQR_line_MHz": 0.775}, "Au": {"Vzz_1e21_V_per_m2": -3.3, "asymmetry": 0.0, "Vzz_axis": "along c", "isotope": "197Au", "quadrupole_coupling_size_MHz": 43.6, "highest_NQR_line_MHz": 21.8}, "Zn": {"Vzz_1e21_V_per_m2": 0.06, "asymmetry": 0.0, "isotope": "67Zn", "quadrupole_coupling_size_MHz": 0.182, "highest_NQR_line_MHz": 0.055}}}, "ground_state": {"method": "r²SCAN", "program": "our DFT code", "energy_above_hull_meV_per_atom": 35, "magnetic_order": "none"}, "notes_on_the_results": {"notes": ["By Löwdin's projections in our DFT code, Au's d orbitals hold 9.67 electrons, and dxy + dx²−y² − (dxz + dyz)/2 − dz² is +0.02, with z along the axis of Vzz. These counts move charge from anions to cations, so they compare only between sites with like neighbours, and to about 0.03 electron. A positive imbalance makes Vzz more positive, but uneven p orbitals, which aren't counted, often outweigh it.", "The gradient at Au is less sure than the known error says. Those of linear gold(I) were 11 to 38% too small, and those of square-planar gold(III) up to 1.9 mm/s off, most of all where the measured one is near zero.", "The gradient at Ni is less sure than the known error says. In our repeats of gradients over 0.3 × 10²¹ V/m² that passed our other checks, our DFT code's and VASP's sizes differed by over a quarter at 17 of 48 sites of Ni, against 4% of the sites of most other elements.", "At Nb, Ni and Zn, a coarser mesh of k-points may change the gradient by up to a quarter, or by 0.04 × 10²¹ V/m² where it is small."]}, "run_times": {"this_property": ["Our DFT code, r²SCAN single point with electric field gradients (4 atoms, 17,248 k-points): 3.0 min on 4 vCPUs (Intel Xeon).", "Our DFT code, r²SCAN single point with electric field gradients on a coarser k-mesh as a check (4 atoms, 6,400 k-points): 54 s on 4 vCPUs (Intel Xeon).", "Our DFT code, r²SCAN single point (4 atoms, 3,468 k-points): 35 s on 4 vCPUs (AMD EPYC).", "Together these used 18 vCPU-minutes."]}}